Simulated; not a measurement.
{"formula": "Pd2CuGe4", "space_group": "R-3m", "property": "orbital make-up of the electronic states", "method": {"name": "r²SCAN, with Löwdin's projections of the states", "program": "our DFT code", "known_error": "In our tests on 61 crystals, our DFT code and VASP agreed within 0.05 eV on a centre and 1 point on a share nine times in ten, but another choice of orbitals often changes a share by 10 to 60% of itself, and typically moves a centre by 0.1 eV, or by 0.3 for an early metal's d and 0.7 for a metal's p."}, "notes": ["Our DFT code projects the states on free atoms' orbitals, made orthogonal by Löwdin's method, and our own script averages over energy, so counts and shares are approximate.", "A shell's centre is the mean energy of the middle 80% of its filled states, over all its element's atoms, and its marks are the means around their 10% and 90% points. Its count includes its share of the bonds, so a formally empty shell has one too.", "Energies are from the Fermi level, and states are counted down to −12 eV, or −17 for Ge 4s and Ge 4p. A shell may have gaps between its marks, so its centre is a mean and needn't be a level. Weight in a distant band can pull a mark far out, and the centre too.", "Densities of states are of both spins, and are converged to about 5%, except beside narrow peaks and in dips. Those at the Fermi level are averaged over about 0.1 eV, so beside a steep edge they take in its tail.", "The rest of the states lies in shells that aren't named, such as most elements' outer s, or in no orbital, as between the atoms. Most metals' empty p shells aren't projected on, so their neighbours' counts and shares take in part of that weight."], "structure": {"cell": {"a": 3.934, "c": 26.588}, "sites": [["Pd", "6c", 0, 0, 0.0969], ["Cu", "3a", 0, 0, 0], ["Ge", "6c", 0, 0, 0.1961], ["Ge", "6c", 0, 0, 0.3773]], "relaxed_in": "r²SCAN", "starting_structure": "a calculated one from the Alexandria database"}, "values": {"filled_shells": {"Pd 4d": {"electrons_per_atom": 9.2, "centre_eV": -4.02, "lower_mark_eV": -5.9, "upper_mark_eV": -2.2}, "Cu 3d": {"electrons_per_atom": 9.7, "centre_eV": -3.57, "lower_mark_eV": -4.7, "upper_mark_eV": -2.5}, "Ge 4s": {"electrons_per_atom": 1.5, "centre_eV": -8.47, "lower_mark_eV": -11.2, "upper_mark_eV": -2.1}, "Ge 4p": {"electrons_per_atom": 2.6, "centre_eV": -3.63, "lower_mark_eV": -7.8, "upper_mark_eV": -0.7}}, "states_at_the_fermi_level_per_eV_per_atom": 0.34, "mean_states_per_eV_per_atom_in_ranges_from_the_fermi_level": {"−1.5 to 0 eV": 0.39, "−0.3 to 0 eV": 0.38, "0 to 0.3 eV": 0.34, "0 to 1.5 eV": 0.36}, "shares_at_the_fermi_level_percent": {"Ge 4p": 57, "Pd 4d": 18, "Ge 4s": 14, "Cu 3d": 6, "the rest": 6}, "states_at_the_fermi_level_per_eV_per_atom_of_its_element": {"Pd 4d": 0.21, "Cu 3d": 0.14, "Ge 4s": 0.081, "Ge 4p": 0.33}}, "ground_state": {"method": "r²SCAN", "program": "our DFT code", "energy_above_hull_meV_per_atom": 141, "magnetic_order": "none"}, "notes_on_the_results": {"notes": ["Within 1.5 eV of the Fermi level the density of states, per eV and atom and averaged over about 0.1 eV, is highest (0.44) at −1.15 eV. Within 1.5 eV of the Fermi level it is lowest (0.26) at the upper end of that range."]}, "run_times": {"this_property": ["Our DFT code, r²SCAN single point with density of states (7 atoms, 11×11×11 k-mesh, 19×19×19 k-mesh for the density of states): 33 s on 16 vCPUs (Intel Xeon)."]}}